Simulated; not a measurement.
{"formula": "CaYAgTe2Se", "space_group": "Cmcm", "property": "phonon spectrum", "method": {"name": "harmonic phonons by finite displacements in r²SCAN+rVV10", "program": "The DFT code for the forces and phonopy 4.13 for the interpolation, with our own scripts for the force constants and sums", "known_error": "In our tests of r²SCAN on insulators without moments, the highest optical frequency at Γ, without any longitudinal shift, was typically 1.3% from the measured one (91 crystals) and the entropy at 298 K 1.2% (62), with nine in ten within about 6 and 4%, but one soft polar mode was 30% too low."}, "notes": ["The force constants are from frozen waves at 6 distinct wavevectors, on a superlattice that is at least 8 Å across.", "The LO–TO splitting is from Born charges and ε∞ found by perturbation theory with r²SCAN.", "The optical frequencies at Γ are without the shift of the longitudinal modes.", "On a superlattice under 10 Å across the displacements may be off by 5% or more, since it has few of the long waves on which they rest.", "The sums over the modes are given whether or not the crystal survives to each temperature, and leave out anharmonicity and thermal expansion.", "An instability between the calculated wavevectors could be missed, as could a weak one to a uniform strain.", "The Debye temperature is that of a Debye spectrum with the same mean frequency, and can lie far from the usual one, which rests on the sound waves.", "The dispersion's lines are in the reciprocal axes of the conventional cell, and run from Γ up to the wave that doubles the primitive cell. A point with * is interpolated, which is least sure for the lowest branches, and can make a real mode imaginary. At ζ = 0 the longitudinal modes have their shift for that direction. On a superlattice under 10 Å across, a low mode with * can be off by half or more, as one was in our test of HfVGe.", "Wavevectors q are in the reciprocal axes of the conventional cell. After ≡ comes the shortest equivalent one.", "The values leave out spin–orbit coupling.", "The remaining notes are on the crystal's structure and ground state.", "r²SCAN+rVV10 puts Cu's and Ag's filled d levels too high, so such a compound's gap is typically 0.6 to 1.1 eV too narrow, and can close.", "With spin–orbit coupling a gap in r²SCAN+rVV10 is usually too narrow, so it needn't be nearer the real one than the gap without."], "values": {"has_imaginary_modes": false, "highest_frequency_cm-1": 208, "optical_frequencies_at_gamma_cm-1": [45, 46, 51, 56, 62, 62, 73, 76, 84, 87, 90, 101, 105, 113, 113, 114, 118, 119, 126, 128, 130, 132, 139, 150, 152, 152, 153, 161, 163, 163, 164, 167, 183], "highest_longitudinal_frequency_at_gamma_cm-1": 208, "frequencies_at_zone_boundary_cm-1": {"q = (1, 0, 0) ≡ (0, 1, 0)": [26, 41, 46, 50, 51, 51, 54, 56, 57, 70, 73, 78, 83, 84, 103, 106, 111, 111, 112, 117, 124, 126, 130, 130, 137, 138, 140, 146, 147, 148, 163, 165, 165, 184, 185, 203], "q = (0, 0, 1/2)": [27, 27, 28, 28, 49, 49, 55, 55, 67, 67, 88, 88, 90, 90, 98, 98, 112, 112, 115, 115, 128, 128, 130, 130, 143, 143, 151, 151, 158, 158, 163, 163, 170, 170, 181, 181], "q = (1, 0, 1/2) ≡ (0, 1, 1/2)": [43, 43, 44, 44, 52, 52, 55, 55, 62, 62, 83, 83, 91, 91, 94, 94, 112, 112, 114, 114, 120, 120, 128, 128, 136, 136, 145, 145, 152, 152, 164, 164, 170, 170, 198, 198], "q = (1/2, 1/2, 0)": [52, 55, 55, 57, 58, 65, 65, 71, 75, 80, 81, 83, 92, 93, 102, 105, 108, 109, 112, 118, 124, 128, 137, 138, 140, 142, 142, 144, 150, 154, 161, 167, 170, 174, 179, 193], "q = (1/2, 1/2, 1/2)": [52, 52, 57, 57, 60, 60, 70, 70, 81, 81, 87, 87, 92, 92, 99, 99, 106, 106, 114, 114, 132, 132, 136, 136, 140, 140, 144, 144, 154, 154, 162, 162, 174, 174, 186, 186]}, "dispersion_cm-1": {"(ζ, 0, 0)": {"ζ = 0": [0, 0, 0, 45, 46, 51, 57, 62, 62, 73, 76, 84, 87, 90, 101, 105, 113, 113, 114, 118, 119, 126, 128, 130, 139, 148, 150, 152, 152, 153, 161, 163, 164, 167, 183, 208], "ζ = 1/2*": [53, 55, 56, 58, 58, 65, 65, 71, 73, 79, 83, 83, 90, 94, 101, 106, 108, 108, 111, 117, 124, 129, 138, 138, 139, 141, 142, 144, 145, 161, 161, 167, 170, 173, 179, 193], "ζ = 1": [26, 41, 46, 50, 51, 51, 54, 56, 57, 70, 73, 78, 83, 84, 103, 106, 111, 111, 112, 117, 124, 126, 130, 130, 137, 138, 140, 146, 147, 148, 163, 165, 165, 184, 185, 203]}, "(0, ζ, 0)": {"ζ = 0": [0, 0, 0, 45, 46, 51, 56, 62, 62, 73, 76, 84, 87, 90, 101, 105, 113, 114, 118, 119, 120, 126, 128, 132, 133, 139, 150, 152, 152, 161, 163, 163, 164, 167, 178, 205], "ζ = 1/2*": [18, 26, 41, 48, 49, 50, 53, 56, 58, 70, 74, 79, 84, 88, 102, 107, 111, 114, 117, 119, 122, 126, 131, 131, 136, 138, 140, 149, 150, 152, 163, 164, 165, 178, 182, 204], "ζ = 1": [26, 41, 46, 50, 51, 51, 54, 56, 57, 70, 73, 78, 83, 84, 103, 106, 111, 111, 112, 117, 124, 126, 130, 130, 137, 138, 140, 146, 147, 148, 163, 165, 165, 184, 185, 203]}, "(0, 0, ζ)": {"ζ = 0": [0, 0, 0, 45, 46, 51, 56, 62, 62, 74, 76, 84, 87, 90, 105, 106, 113, 113, 114, 119, 126, 128, 130, 132, 137, 150, 152, 152, 153, 161, 163, 163, 163, 164, 183, 190], "ζ = 1/4*": [13, 15, 28, 40, 40, 54, 56, 60, 63, 72, 78, 85, 90, 91, 104, 105, 108, 114, 114, 117, 127, 127, 130, 131, 139, 146, 151, 152, 156, 160, 163, 163, 165, 169, 181, 187], "ζ = 1/2": [27, 27, 28, 28, 49, 49, 55, 55, 67, 67, 88, 88, 90, 90, 98, 98, 112, 112, 115, 115, 128, 128, 130, 130, 143, 143, 151, 151, 158, 158, 163, 163, 170, 170, 181, 181]}}, "density_of_states": {"bin_width_cm-1": 20, "percent_of_modes": [0, 2, 15, 12, 12, 14, 14, 16, 11, 4, 0]}, "mean_frequency_cm-1": 111, "mean_frequency_by_element_cm-1": {"Ag": 89, "Ca": 120, "Y": 126, "Te": 100, "Se": 134}, "debye_temperature_of_the_mean_frequency_K": 214, "widest_gap_cm-1": 0, "zero_point_energy_meV_per_atom": 20.7, "vibrational_free_energy_meV_per_atom": {"50 K": 20, "100 K": 13, "200 K": -14, "298 K": -54, "600 K": -218, "1000 K": -496}, "vibrational_entropy_J_per_K_mol_atoms": {"50 K": 6.9, "100 K": 18.2, "200 K": 33.4, "298 K": 43.0, "600 K": 60.2, "1000 K": 72.9}, "isochoric_heat_capacity_J_per_K_mol_atoms": {"50 K": 12.0, "100 K": 19.9, "200 K": 23.5, "298 K": 24.3, "600 K": 24.8, "1000 K": 24.9}, "isochoric_specific_heat_at_298_K_J_per_g_K": 0.255, "mean_on_site_force_constant_N_per_m": {"Ag": 63, "Ca": 37, "Y": 93, "Te": 85, "Se": 92}, "rms_displacement_along_one_axis_at_298_K_Å": {"Ag": 0.127, "Ca": 0.136, "Y": 0.098, "Te": 0.101, "Se": 0.101}, "rms_displacement_along_one_axis_at_0_K_Å": {"Ag": 0.047, "Ca": 0.063, "Y": 0.042, "Te": 0.04, "Se": 0.044}, "rms_displacement_by_axis_at_298_K_Å": {"Ag": {"a": 0.134, "b": 0.123, "c": 0.125}, "Ca": {"a": 0.116, "b": 0.128, "c": 0.161}, "Y": {"a": 0.09, "b": 0.103, "c": 0.1}, "Te": {"a": 0.1, "b": 0.095, "c": 0.108}, "Se": {"a": 0.099, "b": 0.104, "c": 0.1}}}, "structure": {"cell": {"a": 4.286, "b": 14.223, "c": 10.714}, "sites": [["Ag", "4c", 0, 0.4799, 0.25], ["Ca", "4c", 0, 0.7391, 0.25], ["Y", "4a", 0, 0, 0], ["Te", "8f", 0, 0.3504, 0.0591], ["Se", "4c", 0, 0.0901, 0.25]], "relaxed_in": "r²SCAN+rVV10", "starting_structure": "a calculated one from the Open Quantum Materials Database"}, "ground_state": {"method": "r²SCAN+rVV10", "program": "dft", "energy_above_hull_meV_per_atom": 60, "magnetic_order": "none"}, "notes_on_the_results": {"notes": ["The zone's boundary is listed only where a wave doubles the cell. The softest mode there has 50% of its kinetic energy on Te, 21% on Y, 13% on Se and 12% on Ag, and moves the atoms mostly along c.", "The spectrum has no gap wider than 6 cm⁻¹."]}, "run_times": {"this_property": ["r²SCAN+rVV10 single point (12 atoms, 96 k-points): 26 s on 4 vCPUs (AMD EPYC).", "r²SCAN+rVV10 single point, 55 runs: from 12 s (12 atoms, 96 k-points) to 45 s (24 atoms, 48 k-points) on 16 vCPUs (AMD EPYC), summing to 29 min.", "r²SCAN DFPT permittivity and Born charges with their ground state (12 atoms, 80 k-points, 605-point k-mesh for the density and further k-points of its own for the field's response): 96 s on 16 vCPUs (AMD EPYC).", "phonopy, phonon spectrum and thermal properties from given force constants (12 atoms): 3 s on 4 vCPUs (AMD EPYC).", "phonopy, phonon density of states from given force constants (12 atoms): 2 s on 4 vCPUs (AMD EPYC).", "phonopy, phonon dispersion from given force constants (12 atoms): 2 s on 4 vCPUs (AMD EPYC).", "Together these used 8.1 vCPU-hours."]}}